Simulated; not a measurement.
{"property": "capture of carriers at a defect's level", "host": "rutile TiO₂", "formula": "TiO2", "space_group": "P4_2/mnm", "defect": "Pd on a site of Ti", "symbol": "Pd_Ti", "level": "(0/-1)", "series": ["Capture at the levels of Pd_Ti in rutile TiO₂", "Capture at the (0/-1) level of Pd_Ti in rutile TiO₂, alone and with a neighbouring defect", "Capture at the (0/-1) level of defects on a site of Ti in rutile TiO₂", "Capture at the (0/-1) level of Pd on a cation's site, in several hosts"], "method": "Every value is calculated by DFT, and not measured, in our plane-wave PAW DFT code. Each is under its method's name: the screened hybrid HSE06; DD-r²SCAN, which is r²SCAN with a share of 1/ε∞ = 0.143 of unscreened exact exchange; the middle-range hybrid HISS; or plain r²SCAN, whose gap is too narrow. The cell has 144 sites, on r²SCAN's lattice, with one mean-value k-point and smooth cutoffs centred on 510 eV (HSE06 and HISS) and 540 eV (DD-r²SCAN and r²SCAN). Each charge's start came from a search of many sites, shapes and spins in r²SCAN and HSE06. HSE06 relaxed those starts. To find two states that a downhill path joins, one charge's structure is then given the other charge and relaxed. Each method relaxed both states at those spins, and followed each along the line through the minima, with closed shells kept unpolarised. Lower electronic states were searched for at both minima's structures, and not at the other points. The points take a looser SCF tolerance than the default, which moved a test's energy by under 0.2 meV. Where the carrier leaves its orbital on the defect, the difference of the two curves is extended as a straight line. Levels have Kumagai and Oba's correction (Phys. Rev. B 89, 195205), and count from that method's own band edges. The ions beyond the cell are added, as a second vibration that a point charge displaces, to the relaxation energies, Huang–Rhys factors, light, barriers and cross-sections. Cross-sections follow Alkauskas, Yan and Van de Walle (Phys. Rev. B 90, 075202), on each method's anharmonic curves. All take HSE06's electron–phonon coupling with the bands within 26 meV of the edge, uncorrected for the cell's charge, and a point charge's Sommerfeld factor at HSE06's harmonic mean mass. That analysis is by our own code. There is no spin–orbit coupling, dispersion term, vibrational entropy or narrowing of the gap by vibrations.", "lab_check": {"result": "This kind missed most of the marks that were set before it was compared with measurements. Only its levels passed. The figures are HSE06's, mostly for Si, Ge and GaN, and no gate oxide or silicon nitride was checked.", "levels": "Passed in HSE06 and DD-r²SCAN, and missed in the other two. 55 of 57 were found, and missed by 0.13 eV on average (10% of the gap), and by up to 0.67. DD-r²SCAN's missed by 0.13, HISS's by 0.18 and r²SCAN's by 0.28. Differences within a host missed by 0.14 eV, which is 90% of their mean size, though those over 0.2 eV had the right sign in 93% of pairs. The only three in oxides (Ga₂O₃ and ZnO) were all about 0.4 eV too shallow (34 to 71% of their depth). HSE06's gaps of GaN and AlN are 8% too narrow, and the other hybrids' 5 to 16% too wide. Oxides' gaps may be further off.", "relaxation_energies": "Missed. 20 were too large by 0.17 eV on average (53% of the measured mean), as an offset and not a factor, and the other hybrids' were larger still. In GaN about 0.07 eV of that comes from how the measured ones are defined. Changes within a host were good to 28%, and those over 0.1 eV had the right sign in 96% of pairs. Ten phonon energies were 37% too low, largely as they leave out the ions beyond the cell.", "light": "Missed. All 16 energies were too low, by 0.45 eV on average (17%; DD-r²SCAN's missed by 12% and HISS's by 11%) and by up to 1.3 in ZnO, though changes over 0.2 eV within a host all had the right sign. Ten widths in GaN were within 11% on average, but their order was unreliable.", "cross_sections": "Missed badly. 30 of 44 got a value. The 16 that release under three times their relaxation energy were off by a median factor of 10, and by up to 10⁵. The other 14 were off by a median factor of about 6,000, and by up to 10¹⁰ or more, nearly all too low, as were all 7 at attractive centres.", "barriers": "Missed. The cross-sections' own had a value for only 11, which missed by 0.02 eV on average, or as much as their size. Of the 16 classical barriers on the curves, 8 were under 0.1 eV, and the rest were 0.12 to 2.3 eV. So a high barrier or a small cross-section here doesn't show that the real capture is slow."}, "known_error": "A random sample, of 69 levels of 25 defects, was repeated in HSE06 in a cell about twice as large, at one k-point. In gaps over 2 eV the levels moved by 0.3% of the gap on average, the relaxation energies by 1.5% of their mean and the barriers by 5% of theirs. In narrower gaps those were 1.3%, 7% and 27%, the last mostly in a few cases. Cross-sections typically moved under twofold, but at worst by over 10⁵ (in Ge). By the later, fuller set of those repeats, about one in nine distances between the minima, and one in seven Huang–Rhys factors, moved by 10% or more. Searching 26 crossings in all coordinates changed their barriers by about 20% of their mean, and lowered 5 by over 0.1 eV. In a small cell, VASP's HSE06 repeated 172 sums of the two relaxation energies to 0.3% of their mean in the wider gaps, and to 0.5% in the narrower. In one more it ended in another electronic state, and was 55% higher. A barrier that rests on an extended curve is rough. Searching 47 defects again, with three times the random moves, found a state that was over 0.1 eV lower at 5 of their 154 stable charges (3%), all in oxides.", "definitions": "Q is the mass-weighted distance along the straight line from the higher charge's minimum (x = 0) to the lower's (x = 1). A charge's relaxation energy is its energy at the other's structure above its own minimum. Its phonon energy is from the cell's curvature along Q about that minimum, and its Huang–Rhys factor counts the phonons in its relaxation. A barrier on the curves is the least classical energy at which the two states meet, with the carrier at its band's edge. Tunnelling or a crossing off the line can make a real activation energy far lower, and a repulsive centre's field adds to it. Marcus's is (released − λ)²/4λ, for the mean relaxation energy λ, where the two are within twofold. A capture is inverted if it releases more than the final charge's relaxation energy. Light's energies are vertical ones, between the level and that band's edge. They're given where they lie in the gap and both charges keep the carrier on the defect, and don't show that it glows. A width is at half height, for a Gaussian. It takes one vibration along the line for all those in the cell, and so is narrower than they would give wherever soft and stiff ones both take part. A cross-section is for direct capture by many phonons alone, into one final structure, and is the coefficient over √(3kT/m), with the density-of-states mass. It leaves out capture through excited or hydrogen-like states, other vibrations, Auger capture and light, so a real one can be far larger. The carrier is taken to be in its band, though many oxides trap holes by themselves. A host's atom between the sites, with an empty site beside it, has sometimes just swung aside by about 1 Å, with its bonds whole. A small v is a vacancy.", "notes_with_values_in_HSE06_unless_they_name_another_method": ["This host has a very soft polar vibration, so its values depend more than most on the cell and the lattice.", "In this host HSE06 traps a hole with no defect, about 0.23 eV from its band's edge, and an electron about 0.21 eV from its own. So a defect binds one only by as much as its level is deeper than that."], "band_gap_eV": {"HSE06": 3.42, "DD-r²SCAN": 3.47, "HISS": 4.16, "r²SCAN": 2.22}, "level_above_valence_band_eV": {"HSE06": 1.86, "DD-r²SCAN": 1.87, "HISS": 2.21, "r²SCAN": 1.28}, "distance_between_the_minima_u½Å": {"HSE06": 1.84, "DD-r²SCAN": 1.58, "HISS": 1.33, "r²SCAN": 1.68}, "longest_move_of_an_atom_Å": {"HSE06": 0.14, "DD-r²SCAN": 0.13, "HISS": 0.15, "r²SCAN": 0.11}, "part_of_each_relaxation_energy_from_ions_beyond_the_cell_eV": 0.26, "states": [{"charge": 0, "net_spin_μB": 0, "structure_in_HSE06": "One Pd lies on a 6-fold site of Ti, with 6 O at 1.97 to 1.99 Å.", "relaxation_energy_eV": {"HSE06": 1.0, "DD-r²SCAN": 0.96, "HISS": 1.15, "r²SCAN": 0.77}, "phonon_energy_meV": {"HSE06": 44, "DD-r²SCAN": 49, "HISS": 67, "r²SCAN": 40}, "Huang_Rhys_factor": {"HSE06": 20.0, "DD-r²SCAN": 17.0, "HISS": 16.0, "r²SCAN": 16.0}}, {"charge": -1, "net_spin_μB": 1, "structure_in_HSE06": "One Pd lies on a 6-fold site of Ti, with 6 O at 2.02 to 2.11 Å.", "relaxation_energy_eV": {"HSE06": 0.95, "DD-r²SCAN": 0.9, "HISS": 1.13, "r²SCAN": 0.69}, "phonon_energy_meV": {"HSE06": 43, "DD-r²SCAN": 48, "HISS": 65, "r²SCAN": 37}, "Huang_Rhys_factor": {"HSE06": 19.0, "DD-r²SCAN": 16.0, "HISS": 16.0, "r²SCAN": 14.0}}], "electron_capture": {"reaction": "Pd_Ti(0) + e⁻ → Pd_Ti(-1)", "centre": "neutral", "energy_released_eV": {"HSE06": 1.56, "DD-r²SCAN": 1.61, "HISS": 1.95, "r²SCAN": 0.94}, "barrier_rests_on_an_extended_curve_in": "HSE06, DD-r²SCAN and r²SCAN", "barrier_on_the_curves_eV": {"r²SCAN": 0.03}, "Marcus's_barrier_eV": {"HSE06": 0.09, "DD-r²SCAN": 0.12, "HISS": 0.14, "r²SCAN": 0.02}, "emitted_light_eV": {"HSE06": 0.61, "DD-r²SCAN": 0.71, "HISS": 0.82, "r²SCAN": 0.25}, "its_width_at_0_K_eV": {"DD-r²SCAN": 0.52, "HISS": 0.64}, "absorbed_light_that_frees_the_carrier_eV": {"HSE06": 2.56, "DD-r²SCAN": 2.57, "HISS": 3.1, "r²SCAN": 1.71}, "direct_multiphonon_cross_section_at_300_K_cm²": {"HSE06": 4.1e-17, "DD-r²SCAN": 1.3e-17, "HISS": 8e-18, "r²SCAN": 2.5e-16}, "its_range_among_the_hybrids_in_decades": 0.7, "in_HSE06": {"coupling_eV_per_u½Å": 0.0083, "coupling_taken_at": "Pd_Ti(-1)", "Sommerfeld_factor_at_300_K": 1.0, "coefficient_at_300_K_cm³_per_s": 5e-10, "cross_section_cm²": {"150 K": 4e-17, "450 K": 5e-17}, "its_activation_energy_near_300_K_eV": 0.01}}, "hole_capture": {"reaction": "Pd_Ti(-1) + h⁺ → Pd_Ti(0)", "centre": "attractive", "energy_released_eV": {"HSE06": 1.86, "DD-r²SCAN": 1.87, "HISS": 2.21, "r²SCAN": 1.28}, "barrier_on_the_curves_eV": {"r²SCAN": 0.08}, "Marcus's_barrier_eV": {"HSE06": 0.2, "DD-r²SCAN": 0.24, "HISS": 0.25, "r²SCAN": 0.1}, "emitted_light_eV": {"HSE06": 0.86, "DD-r²SCAN": 0.91, "HISS": 1.06, "r²SCAN": 0.5}, "its_width_at_0_K_eV": {"HSE06": 0.55, "DD-r²SCAN": 0.57, "HISS": 0.66}, "absorbed_light_that_frees_the_carrier_eV": {"HSE06": 2.81, "DD-r²SCAN": 2.77, "HISS": 3.34, "r²SCAN": 1.96}, "doubts_on_the_cross_section": "The coupling along the line is very weak, as it is where symmetry forbids it, so other vibrations, or a band just past the edge, may carry the capture. An attractive centre often captures much faster through its hydrogen-like states.", "direct_multiphonon_cross_section_at_300_K_cm²": {"HSE06": 1.2e-20, "DD-r²SCAN": 6.2e-21, "HISS": 3.1e-21, "r²SCAN": 1.2e-19}, "its_range_among_the_hybrids_in_decades": 0.6, "in_HSE06": {"coupling_eV_per_u½Å": 0.0002, "coupling_taken_at": "Pd_Ti(0)", "Sommerfeld_factor_at_300_K": 1.3, "coefficient_at_300_K_cm³_per_s": 8.9e-14, "cross_section_cm²": {"150 K": 9.9e-21, "450 K": 1.9e-20}, "its_activation_energy_near_300_K_eV": 0.02}}, "agreement_between_methods": {"the_level_lies": {"in the gap's upper half": "HSE06, DD-r²SCAN, HISS and r²SCAN"}, "the_lower_barrier_on_the_curves_is": {"the electron's": "HSE06, DD-r²SCAN, HISS and r²SCAN"}, "the_electron's_capture_is": {"inverted": "HSE06, DD-r²SCAN, HISS and r²SCAN"}, "the_hole's_capture_is": {"inverted": "HSE06, DD-r²SCAN, HISS and r²SCAN"}, "range_of_λ_among_the_hybrids_as_percent_of_its_mean": 21}, "atoms_in_HSE06": {"orbital_that_takes_the_carrier": "By Löwdin's projections at x = 0.5 and one k-point, which can make like atoms differ, it has 41% on Pd1 (mostly d), 10% on O1 (mostly p) and 9% on O2 (mostly p), and 3% on the half of the atoms that is furthest from the defect.", "bonds_and_near_distances_that_change_most_Å_from_0_to_-1": ["O7–Ti5 2.121 → 1.946", "O1–Pd1 1.971 → 2.112", "O2–Pd1 1.979 → 2.110", "Ti4–O1 1.966 → 1.865", "O1–Ti3 1.957 → 1.859", "O2–Ti2 1.955 → 1.863"], "columns": "atom | place at x = 0, in Å from the defect's middle | move to x = 1, in Å | moments at x = 0 and 1, in μB | Bader charges likewise", "nearest_atoms": ["Pd1 | 0.00 0.00 0.00 | -0.01 0.00 0.00 | 0.00 0.62 | 1.64 1.43", "O1 | 1.39 1.39 0.00 | 0.10 0.10 0.00 | 0.00 0.07 | -1.10 -1.12", "O2 | -1.40 -1.40 0.00 | -0.10 -0.09 0.00 | 0.00 0.07 | -1.11 -1.12", "O3 | 0.90 -0.91 1.52 | 0.01 -0.01 0.03 | 0.00 0.01 | -1.09 -1.11", "O4 | 0.90 -0.91 -1.52 | 0.01 -0.01 -0.03 | 0.00 0.01 | -1.09 -1.11", "O5 | -0.91 0.90 -1.52 | -0.01 0.02 -0.03 | 0.00 0.01 | -1.09 -1.11", "O6 | -0.91 0.90 1.52 | -0.02 0.02 0.03 | 0.00 0.01 | -1.09 -1.11", "Ti1 | -2.28 -2.25 1.51 | -0.05 -0.04 -0.05 | 0.00 0.03 | 2.46 2.44", "Ti2 | -2.30 -2.25 -1.51 | -0.03 -0.04 0.05 | 0.00 0.03 | 2.46 2.44", "Ti3 | 2.29 2.33 -1.47 | 0.00 -0.01 0.01 | 0.00 0.03 | 2.45 2.44", "Ti4 | 2.30 2.33 1.47 | -0.01 -0.01 -0.01 | 0.00 0.03 | 2.45 2.44", "O7 | 3.16 3.17 0.00 | 0.05 0.06 0.00 | 0.00 0.01 | -1.22 -1.23", "Ti5 | 4.69 4.64 0.00 | -0.05 -0.09 0.00 | 0.00 0.01 | 2.45 2.45"]}, "curves_in_HSE06": {"columns": "x | Q in u½Å | the cell's energy in eV above its own minimum, of Pd_Ti(0) | of Pd_Ti(-1). Brackets mark a point that the curve leaves out, as one charge's electrons are changing their state there or before it, and a dash one that wasn't obtained.", "points": ["-1.68 | -3.09 | 2.629 | –", "-1.27 | -2.34 | 1.422 | –", "-0.86 | -1.58 | 0.617 | (2.061)", "-0.43 | -0.79 | 0.148 | (1.354)", "0.00 | 0.00 | 0.000 | 0.696", "0.25 | 0.46 | 0.048 | 0.400", "0.50 | 0.92 | 0.190 | 0.181", "0.75 | 1.38 | 0.422 | 0.046", "1.00 | 1.84 | 0.744 | 0.000", "1.44 | 2.65 | 1.526 | 0.149", "1.87 | 3.45 | 2.589 | 0.617", "2.29 | 4.22 | (3.839) | 1.422", "2.71 | 4.99 | (5.177) | 2.629"]}, "host_crystal": {"primitive_cell_Å": ["0.0000 0.0000 2.9532", "4.5962 0.0000 0.0000", "0.0000 4.5962 0.0000"], "supercell_matrix": [[3, 0, 2], [-3, 2, 0], [-3, 0, 2]], "nearest_image_Å": 12.8, "means_over_directions_in_r²SCAN": {"optical_permittivity": 7.0, "static_permittivity": 562.0, "mean_longitudinal_optical_phonon_meV": 95}, "masses_of_one_band_and_valley_in_HSE06": {"electron": {"density_of_states": 0.89, "harmonic_mean": 0.84}, "hole": {"density_of_states": 2.6, "harmonic_mean": 2.6}}}, "run_times": ["HSE06 relaxation and search for lower electronic states in our DFT code, 3 runs (144 atoms): 27 to 40 s each on one H100.", "HSE06 in our DFT code: both charges' relaxations, the points of both curves, and the searches for lower electronic states (144 atoms): 153 s on one H100.", "HSE06 relaxation of the perfect supercell, and band edges in the primitive cell, in our DFT code (144 atoms): 18 s on one H200.", "HSE06 electron–phonon couplings with the band edges in our DFT code (144 atoms): 119 s on one H100.", "DD-r²SCAN in our DFT code: both charges' relaxations, the points of both curves, and the searches for lower electronic states (144 atoms): 177 s on one H100.", "DD-r²SCAN relaxation of the perfect supercell, and band edges in the primitive cell, in our DFT code (144 atoms): 30 s on one H200.", "HISS in our DFT code: both charges' relaxations, the points of both curves, and the searches for lower electronic states (144 atoms): 225 s on one H100.", "HISS relaxation of the perfect supercell, and band edges in the primitive cell, in our DFT code (144 atoms): 29 s on one H100.", "r²SCAN in our DFT code: both charges' relaxations, the points of both curves, and the searches for lower electronic states (144 atoms): 1,164 s on 32 vCPUs (AMD EPYC 9755).", "r²SCAN relaxation of the perfect supercell, and band edges in the primitive cell, in our DFT code (144 atoms): 14 s on 32 vCPUs (AMD EPYC)."]}